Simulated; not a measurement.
{"formula": "Cd2Sn2SbP3", "space_group": "C2", "property": "Raman spectrum", "method": {"name": "harmonic modes at Γ, from force constants by displacements in r²SCAN+rVV10, and Born charges and Raman tensors by perturbation theory in r²SCAN, with Placzek's formula for a powder's areas at 532 nm and 300 K, off resonance", "program": "The DFT code, with our own scripts for the modes, their symmetries and their areas", "known_error": "In our tests on 40 insulators, half of 110 measured Raman lines were met within 1.4%, and nine in ten within 7%."}, "notes": ["Strongest means of largest area. Widths aren't calculated, and a narrow line may stand taller.", "Only a few kinds of bond are examined in naming a mode's motion, so it may also stretch others.", "Stability away from Γ wasn't calculated.", "The values leave out spin–orbit coupling."], "caution": "Some of these results are doubtful; see the notes after them.", "structure": {"cell": {"a": 13.273, "b": 6.029, "c": 6.097, "beta": 116.65}, "sites": [["Cd", "4c", 0.1358, 0, 0.8632], ["Sn", "4c", 0.1286, 0.5332, 0.3909], ["Sb", "2a", 0, 0.2603, 0], ["P", "2b", 0, 0.7672, 0.5], ["P", "4c", 0.2505, 0.2739, 0.7393]], "relaxed_in": "r²SCAN+rVV10", "starting_structure": "a calculated one from the Open Quantum Materials Database"}, "values": {"lines_allowed_by_symmetry": 21, "strongest_line_cm-1": null, "strongest_line_percent_of_area": null, "strongest_line_efficiency_1e-9_per_cm_per_sr": null, "total_efficiency_1e-9_per_cm_per_sr": null, "lines": [{"frequency_cm-1": 48, "symmetry": "B", "area_percent_of_strongest": null, "kinetic_energy_and_motion": "Cd 57%, Sn 19%, Sb 15%"}, {"frequency_cm-1": 49, "symmetry": "A", "area_percent_of_strongest": null, "kinetic_energy_and_motion": "Cd 64%"}, {"frequency_cm-1": 68, "symmetry": "B", "area_percent_of_strongest": null, "kinetic_energy_and_motion": "Cd 55%, Sn 29%"}, {"frequency_cm-1": 70, "symmetry": "A", "area_percent_of_strongest": null, "kinetic_energy_and_motion": "Cd 63%, Sn 24%"}, {"frequency_cm-1": 79, "symmetry": "B", "area_percent_of_strongest": null, "kinetic_energy_and_motion": "Sn 51%, Sb 21%, Cd 21%"}, {"frequency_cm-1": 87, "symmetry": "A", "area_percent_of_strongest": null, "kinetic_energy_and_motion": "Sn 62%, Cd 26%"}, {"frequency_cm-1": 135, "symmetry": "A", "area_percent_of_strongest": null, "kinetic_energy_and_motion": "Cd 63%, Sn 25%"}, {"frequency_cm-1": 139, "symmetry": "B", "area_percent_of_strongest": null, "kinetic_energy_and_motion": "Sn 50%, Cd 47%"}, {"frequency_cm-1": 164, "symmetry": "B", "area_percent_of_strongest": null, "kinetic_energy_and_motion": "Sb 63%, Cd 36%"}, {"frequency_cm-1": 165, "symmetry": "A", "area_percent_of_strongest": null, "kinetic_energy_and_motion": "Sn 61%, Cd 32%"}, {"frequency_cm-1": 186, "symmetry": "A", "area_percent_of_strongest": null, "kinetic_energy_and_motion": "Sn 48%, Sb 47%"}, {"frequency_cm-1": 190, "symmetry": "B", "area_percent_of_strongest": null, "kinetic_energy_and_motion": "Sb 55%, Sn 42%"}, {"frequency_cm-1": 267, "symmetry": "A", "area_percent_of_strongest": null, "kinetic_energy_and_motion": "P 85%; stretches Cd–P"}, {"frequency_cm-1": 271, "symmetry": "B", "area_percent_of_strongest": null, "kinetic_energy_and_motion": "P 92%; stretches Cd–P"}, {"frequency_cm-1": 283, "symmetry": "B", "area_percent_of_strongest": null, "kinetic_energy_and_motion": "P 88%; stretches Cd–P"}, {"frequency_cm-1": 292, "symmetry": "A", "area_percent_of_strongest": null, "kinetic_energy_and_motion": "P 92%; stretches Sn–P and Cd–P"}, {"frequency_cm-1": 298, "symmetry": "B", "area_percent_of_strongest": null, "kinetic_energy_and_motion": "P 81%, Sn 15%; stretches Sn–P and Cd–P"}, {"frequency_cm-1": 316, "symmetry": "A", "area_percent_of_strongest": null, "kinetic_energy_and_motion": "P 85%; stretches Sn–P"}, {"frequency_cm-1": 320, "symmetry": "B", "area_percent_of_strongest": null, "kinetic_energy_and_motion": "P 95%; stretches Sn–P"}, {"frequency_cm-1": 322, "symmetry": "A", "area_percent_of_strongest": null, "kinetic_energy_and_motion": "P 88%; stretches Sn–P and Cd–P"}, {"frequency_cm-1": 333, "symmetry": "B", "area_percent_of_strongest": null, "kinetic_energy_and_motion": "P 86%; stretches Sn–P"}], "optical_modes_by_where_symmetry_allows_them": {"Raman and infrared": "10A + 11B"}, "mean_electronic_permittivity": 12.47}, "ground_state": {"method": "r²SCAN+rVV10", "program": "dft", "energy_above_hull_meV_per_atom": 25, "magnetic_order": "none"}, "notes_on_the_results": {"notes": ["In r²SCAN+rVV10 the least direct gap is only 0.46 eV, under our limit of 0.7 eV, below which a response of third order depends strongly on the gap, and may not be converged. So the lines' areas are unsettled, and nothing that rests on them counts as a value.", "Its lines under 50 cm⁻¹ aren't counted among the strongest, in the shares or in the efficiencies. They lie close to the laser's own line, and their areas go nearly as the inverse square of an unsure frequency. As calculated, and in percent of the strongest line above 50 cm⁻¹, those areas are 3 at 48 and 23 at 49 cm⁻¹.", "By the unsettled areas, the line of largest area above 50 cm⁻¹, at 292 cm⁻¹ and of symmetry A, has an efficiency of 9038 × 10⁻⁹ per cm and steradian, and 21% of the area of all the transverse lines above 50 cm⁻¹. Together, they have 42270 × 10⁻⁹ per cm and steradian.", "The line at 186 cm⁻¹ is 99% as strong as the strongest, so a small error could make them change places.", "In the vibration at 292 cm⁻¹, with the largest move of an atom taken as 0.1 Å, the first-order changes of length include +0.03 to +0.07 Å for Sn–P (2.52 to 2.55 Å long, and changing most at 2.52) and −0.06 to −0.04 Å for Cd–P (2.56 to 2.59 Å long, and changing most at 2.56).", "With a least direct gap of only 0.46 eV in r²SCAN+rVV10, the Raman strengths are rough, and in our test a gap of 1.2 eV gave ZnO the wrong strongest line. They grow fast as a gap narrows, so any error in the gap shows in them, and a laser of 2.33 eV that is near the real gap, or above it, gives other strengths, by resonance.", "Polar modes are given at their transverse frequencies, with only the Raman area that is scattered within about 15 cm⁻¹ of those. Their longitudinal and oblique waves scatter at other frequencies, up to 344 cm⁻¹, and are left out of the lines, the total and the shares.", "The remaining notes are on the crystal's structure and ground state.", "In r²SCAN+rVV10, a gap as narrow as this crystal's is often half the real one, or less."]}, "run_times": {"this_property": ["r²SCAN+rVV10 finite-difference Γ-point phonons with their ground state (8 atoms, 200 k-points): 3.0 min on 16 vCPUs (AMD EPYC).", "r²SCAN DFPT permittivity and Born charges with their ground state (8 atoms, 200 k-points, further k-points of its own for the field's response): 3.2 min on 16 vCPUs (AMD EPYC).", "r²SCAN DFPT Raman tensors and χ⁽²⁾ with their ground state (8 atoms, 4×4×4 k-mesh, 7×7×7 k-mesh for the density and further k-points of its own for the field's response): 24 min on 16 vCPUs (AMD EPYC).", "Together these used 8.0 vCPU-hours."]}}